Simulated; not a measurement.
{"formula": "Fe2Rh3Cu", "space_group": "P-3m1", "property": "Bader charges", "method": {"name": "r²SCAN, with Bader's analysis of the density", "program": "our DFT code", "known_error": "In our tests on over 100 crystals, our DFT code's and VASP's mean charges of an element differed by 0.01 e in the median, and by about 0.3 e at most, in perchlorates, where our DFT code's match a calculation with all the electrons."}, "notes": ["Sites are numbered by element in the order of the structure's list, and are given only where an element's atoms differ by 0.05 e or more.", "A Bader charge is not an oxidation state: in a salt it's usually smaller, and in an alloy it also counts how the atoms share the space.", "Our own script averages the atoms' charges, and gives any maximum of the density on a bond between two like atoms of a non-metal or metalloid to those atoms.", "Electrons between the atoms, as in an electride, count as an atom's unless the density has a maximum there.", "The remaining notes are on the crystal's structure and ground state.", "r²SCAN puts the magnetic metals Cr, Fe and Co too low in energy beside many of their compounds, so one that has been made can seem unstable, most of all where that element is among its competing phases.", "r²SCAN can give a metal moments that are too large, or that the real one lacks, and can choose the wrong order."], "caution": "The crystal's structure or ground state is in some doubt; see the notes after the results.", "values": {"mean_charges_e": {"Fe": 0.71, "Rh": -0.52, "Cu": 0.15}, "charges_of_unlike_sites_e": {"Rh1": -0.53, "Rh2": -0.46, "Rh3": -0.58}, "mean_basin_volumes_Å3": {"Fe": 10.1, "Rh": 16.0, "Cu": 10.7}}, "structure": {"cell": {"a": 4.207, "c": 10.305}, "sites": [["Fe", "1a", 0, 0, 0], ["Fe", "1b", 0, 0, 0.5], ["Fe", "2d", "1/3", "2/3", 0.1748], ["Rh", "2c", 0, 0, 0.2467], ["Rh", "2d", "1/3", "2/3", 0.4186], ["Rh", "2d", "1/3", "2/3", 0.9201], ["Cu", "2d", "1/3", "2/3", 0.668]], "relaxed_in": "r²SCAN", "starting_structure": "a guess, made by putting other elements into another crystal's structure, and relaxing or resizing it with learned potentials"}, "ground_state": {"method": "r²SCAN", "program": "our DFT code", "energy_above_hull_meV_per_atom": 17, "magnetic_order": "ferromagnetic"}, "notes_on_the_results": {"notes": ["The remaining notes are on the crystal's structure and ground state.", "The ground state leaves out spin–orbit coupling, which is strong on Rh, and can change or remove the moments, and with them the order and any gap."]}, "run_times": {"this_property": ["Our DFT code, r²SCAN single point with Bader charges (12 atoms, 576 k-points, spin-polarised): 37 s on 16 vCPUs (AMD EPYC)."]}}